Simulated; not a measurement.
{"formula": "CuCrTeO6", "space_group": "P4_2nm", "property": "magnetocrystalline anisotropy and orbital moments", "method": {"name": "r²SCAN with spin–orbit coupling, by second variation with a local stand-in for r²SCAN's exchange–correlation kernel in the spins' response", "program": "dft", "known_error": "On 20 ferromagnetic metals in our tests, given their measured structures and orders, it had the measured easy direction for 15 and the anisotropy constant within a factor of two for 10, but another order can reverse its sign."}, "notes": ["The finest k-mesh has 1,728 points, with 109 empty bands and a smearing of 0.1 eV.", "An element's sites are numbered as they come in the structure.", "The remaining notes are on the crystal's structure and ground state.", "r²SCAN+U can choose the wrong magnetic order, or give one to a crystal that really has none."], "caution": "The crystal's structure or ground state is in some doubt; see the notes after the results.", "values": {"anisotropy_constant_MJ_per_m3": null}, "structure": {"cell": {"a": 4.531, "c": 9.045}, "sites": [["Cu", "2a", 0, 0, 0], ["Cr", "2a", 0, 0, 0.3316], ["Te", "2a", 0, 0, 0.6655], ["O", "4c", 0.1922, 0.1922, 0.501], ["O", "4c", 0.1964, 0.1964, 0.8264], ["O", "4c", 0.1995, 0.1995, 0.1681]], "relaxed_in": "r²SCAN+U (U = 3 eV on Cu and 1 eV on Cr)", "starting_structure": "a calculated one from the Alexandria database"}, "ground_state": {"method": "r²SCAN+U", "program": "dft", "energy_above_hull_meV_per_atom": 48, "magnetic_order": "ferrimagnetic"}, "notes_on_the_results": {"notes": ["None of the figures below is given as a value, since it is an oxide or a halide that comes out as a metal, which is often false and then spoils the anisotropy.", "Spin–orbit coupling is added to the collinear state by second variation. In r²SCAN the spin moments within atomic spheres are Cu −0.96, Cr 2.17, O1 −0.10, O2 −0.13, O3 −0.10 μB. This calculation leaves out the U, so its moments and gap differ from the ground state's. The net spin moment gives μ₀M = 0.13 T. The magnetic atoms are taken to be those of Cu and Cr.", "The spins come out lying in the plane at right angles to c. Along c they cost 0.0122 meV per magnetic atom more, so K = −0.042 MJ/m³, to within about 0.037 from the k-points and their smearing.", "Orbital moments within atomic spheres, in second variation, with the spins along c and then along a, and positive where parallel to the atom's spin: Cu 0.067 and 0.066; Cr −0.030 and −0.030; O1 −0.002 and 0.000 μB.", "In the calculated order, spins are opposed in all of the Cr–Cu pairs at 3.00 Å and in all at 3.55 Å. The real crystal's pattern can be another.", "The remaining notes are on the crystal's structure and ground state.", "The crystal comes out as a metal with its U, which suits insulators: a U favours moments, and an order of charges or orbitals that would open a gap can be missed."]}, "run_times": {"this_property": ["r²SCAN single point with force-theorem magnetic anisotropy, 2 runs (18 atoms, 216 k-points, spin-polarised): 63 s and 2.8 min (1,728-point k-mesh for the non-self-consistent bands) on 16 vCPUs (AMD EPYC).", "pymatgen, Ewald sums of magnetic dipoles: 1 s on 4 vCPUs (Intel Xeon).", "Together these used 62 vCPU-minutes."]}}